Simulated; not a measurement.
{"formula": "Ti5Ni4Ru", "space_group": "P4/mmm", "property": "optical response and colour of a metal", "method": {"name": "r²SCAN", "program": "dft", "known_error": "In our tests on 21 metals, its reflectance near 633 nm missed the measured one by 4 percentage points in the median, but by 19 to 28 in copper, TiN and AuAl₂, and in an earlier test by 38 in VN."}, "notes": ["The spectrum is that of independent particles, without local fields or spin–orbit coupling. The free electrons' damping isn't calculated, but taken as 0.1 eV. The transitions between bands are smeared by 0.1 eV, and their lifetimes, which would smooth peaks and dips, are left out.", "A reflectance is a flat surface's at normal incidence, and the colour is that of its mirror reflection in daylight. They and ε are means over polarisations. The film is free-standing and has that mean ε, and the sunlight is AM1.5G. The sphere is far smaller than the wavelength, and a value for a range is a mean over photon energy. The dip is the lowest clear local minimum from 390 to 750 nm, and its place is only rough.", "The lowest plasmon is taken as the first energy at which ε₁ rises through zero with an ε₂ under 2, or under 5 if that zero is sharp. The strongest peak of energy loss can lie far higher. Over 8 eV ε₁ often grazes zero, so the plasmon can be many eV wide, and another zero could have counted. Its energy hasn't been tested against measurement."], "structure": {"cell": {"a": 3.029, "c": 14.794}, "sites": [["Ti", "1a", 0, 0, 0], ["Ti", "2g", 0, 0, 0.1979], ["Ti", "2g", 0, 0, 0.3967], ["Ni", "2h", 0.5, 0.5, 0.1019], ["Ni", "2h", 0.5, 0.5, 0.2983], ["Ru", "1d", 0.5, 0.5, 0.5]], "relaxed_in": "r²SCAN", "starting_structure": "a calculated one from the Alexandria database"}, "values": {"unscreened_plasma_energy_of_free_electrons_eV": 4.55, "least_unscreened_plasma_energy_over_polarisations_eV": 3.48, "polarisation_of_plasmon_and_onset": "across c", "lowest_plasmon_eV": 14.62, "interband_onset_eV": null, "reflectance_percent": {"450 nm": 51, "550 nm": 43, "633 nm": 37, "650 nm": 38}, "permittivity_at_633_nm": {"ε1": 6.1, "ε2": 11}, "dip_in_reflectance": {"wavelength_nm": 630, "reflectance_percent": 37}, "interband_ε2": {"0.5 eV": 73, "0.75 eV": 33, "1 eV": 24, "1.25 eV": 17, "1.5 eV": 14, "2 eV": 11, "3 eV": 25, "5 eV": 11}, "colour_CIELAB": {"L*": 71, "a*": -2, "b*": -9, "C*": 9}, "sunlight_absorbed_by_an_opaque_piece_percent": 44, "daylight_through_a_10_nm_film_percent": 29, "width_of_hyperbolic_range_eV": 0.0, "absorption_of_a_small_sphere_in_water_um2_per_um3": {"400 to 700 nm": 9.7, "700 to 1350 nm": 8.0}, "mean_interband_ε2_from_800_to_2500_nm": 27}, "ground_state": {"method": "r²SCAN", "program": "dft", "energy_above_hull_meV_per_atom": 64, "magnetic_order": "none"}, "notes_on_the_results": {"notes": ["The free electrons' plasma energy is 4.55 eV (5.0 across c and 3.5 along c). The plasmon is given for light polarised across c, where the crystal conducts best. That polarisation's ε₁ first rises through zero at 1.64 eV, but with an ε₂ of 13 that is too damped to count as a plasmon. The lowest zero that is sharp, or has little loss, is the plasmon at 14.62 eV.", "Up to 8 eV, the mean ε₂ of the transitions between bands has a local peak of 25 at 3.1 eV. For light polarised across c, the ε₂ of the transitions between bands is already over 1 at 0.3 eV, the lowest energy that is looked at, so no onset is given. A clear window, in which it stays under 1 just above the plasmon, is looked for only where the plasmon lies under 5 eV.", "At 633 nm, depending on the polarisation, it reflects 38% across c and 35% along c, a contrast of 3 points.", "Between 0.5 and 5 eV, a small sphere of it in water absorbs with its most prominent peak at 1.74 eV, where its cross-section for each volume is 13 μm² per μm³ and ε is −0.73 + 11i for the polarisation that absorbs most. By 5 eV that cross-section has risen further, to 36. The sphere's plasmon needs ε₁ near −3.5 and a small ε₂.", "From 3.18 eV to 3.42 eV, ε₁ is negative for one polarisation and positive for another, and that is the widest of several such stretches. But to count as hyperbolic it has to be larger in size than ε₂ in both, and no such range is 0.05 eV wide. Within that stretch it comes nearest at 3.23 eV, where ε is 1.4 + 24i across c and −1.5 + 23i along c."]}, "run_times": {"this_property": ["r²SCAN single point with independent-particle optics (10 atoms, 392 k-points, 171 bands, k·p interpolation between the k-points): 2.0 min on 4 vCPUs (AMD EPYC)."]}}